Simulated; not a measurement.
{"formula": "C14H10N2O2", "space_group": "P-1", "property": "orbital make-up of the electronic states", "method": {"name": "r²SCAN+rVV10, with Löwdin's projections of the states", "program": "our DFT code", "known_error": "In our tests on 61 crystals, our DFT code and VASP agreed within 0.05 eV on a centre and 1 point on a share nine times in ten, but another choice of orbitals often changes a share by 10 to 60% of itself, and typically moves a centre by 0.1 eV, or by 0.3 for an early metal's d and 0.7 for a metal's p."}, "notes": ["Our DFT code projects the states on free atoms' orbitals, made orthogonal by Löwdin's method, and our own script averages over energy, so counts and shares are approximate.", "A shell's centre is the mean energy of the middle 80% of its filled states, over all its element's atoms, and its marks are the means around their 10% and 90% points. Its count includes its share of the bonds, so a formally empty shell has one too.", "What a shell has below the lowest energy that is counted, as in the 2s bands of N, O and F, is left out, so its count can be short.", "Energies are from the valence-band top, and states are counted down to −12 eV. A shell may have gaps between its marks, so its centre is a mean and needn't be a level. Weight in a distant band can pull a mark far out, and the centre too.", "The shares of the highest filled and the lowest empty state are means over any states that are degenerate with them. Those within 0.3 eV can differ, since a flatter band nearby can outweigh that state.", "The rest of the states lies in shells that aren't named, such as most elements' outer s, or in no orbital, as between the atoms.", "The remaining notes are on the crystal's structure and ground state.", "In a crystal of molecules, the gap in r²SCAN+rVV10 was typically 35 to 45% narrower than by G₀W₀ in our tests."], "structure": {"cell": {"a": 5.286, "b": 7.675, "c": 13.683, "alpha": 90.11, "beta": 83.82, "gamma": 71.06}, "sites": [["C", "2i", 0.0719, 0.2248, 0.2322], ["C", "2i", 0.0729, 0.3247, 0.147], ["C", "2i", 0.0695, 0.9077, 0.7632], ["C", "2i", 0.2024, 0.2606, 0.3098], ["C", "2i", 0.1822, 0.8315, 0.9333], ["C", "2i", 0.1951, 0.4602, 0.1388], ["C", "2i", 0.1899, 0.9361, 0.8453], ["C", "2i", 0.2302, 0.1129, 0.6795], ["C", "2i", 0.3241, 0.3949, 0.3026], ["C", "2i", 0.2666, 0.1981, 0.5856], ["C", "2i", 0.3193, 0.4957, 0.2173], ["C", "2i", 0.2946, 0.3879, 0.5856], ["C", "2i", 0.3225, 0.0671, 0.838], ["C", "2i", 0.4637, 0.7738, 0.4447], ["H", "2i", 0.2024, 0.1807, 0.3749], ["H", "2i", 0.1901, 0.5365, 0.0722], ["H", "2i", 0.1653, 0.1602, 0.5286], ["H", "2i", 0.2012, 0.4794, 0.53], ["H", "2i", 0.2754, 0.4508, 0.6579], ["H", "2i", 0.315, 0.821, 0.3935], ["H", "2i", 0.3872, 0.7993, 0.5219], ["H", "2i", 0.4215, 0.4235, 0.3634], ["H", "2i", 0.4127, 0.6028, 0.2123], ["H", "2i", 0.4149, 0.0982, 0.9001], ["O", "2i", 0.0488, 0.7047, 0.9322], ["O", "2i", 0.2838, 0.8443, 0.0069], ["N", "2i", 0.0901, 0.9963, 0.6802], ["N", "2i", 0.3432, 0.1556, 0.7561]], "relaxed_in": "r²SCAN+rVV10", "starting_structure": "a measured one from the Crystallography Open Database"}, "values": {"filled_shells": {"C 2p": {"electrons_per_atom": 2.7, "centre_eV": -4.64, "lower_mark_eV": -9.3, "upper_mark_eV": -0.8}, "H 1s": {"electrons_per_atom": 0.7, "centre_eV": -5.52, "lower_mark_eV": -9.8, "upper_mark_eV": -2.7}, "O 2p": {"electrons_per_atom": 4.4, "centre_eV": -3.9, "lower_mark_eV": -8.4, "upper_mark_eV": -0.7}, "N 2p": {"electrons_per_atom": 3.5, "centre_eV": -3.03, "lower_mark_eV": -8.5, "upper_mark_eV": -0.2}}, "shares_within_0.3_eV_of_the_valence_band_top_percent": {"C 2p": 45, "N 2p": 37, "O 2p": 11, "H 1s": 1, "the rest": 6}, "shares_within_0.3_eV_of_the_conduction_band_bottom_percent": {"C 2p": 74, "N 2p": 16, "O 2p": 6, "the rest": 4}, "shares_of_the_highest_filled_state_percent": {"C 2p": 66, "O 2p": 21, "N 2p": 11, "the rest": 1}, "shares_of_the_lowest_empty_state_percent": {"C 2p": 78, "N 2p": 11, "O 2p": 7, "the rest": 3}}, "ground_state": {"method": "r²SCAN+rVV10", "program": "our DFT code", "energy_above_hull_meV_per_atom": 241, "magnetic_order": "none"}, "notes_on_the_results": {"notes": ["The remaining notes are on the crystal's structure and ground state.", "Its volume ends 7% smaller than in the measured structure from which it began. The calculation leaves out thermal and zero-point expansion."]}, "run_times": {"this_property": ["Our DFT code, r²SCAN+rVV10 single point with density of states (56 atoms, 60 k-points, 352-point k-mesh for the density of states): 3.2 min on 16 vCPUs (Intel Xeon)."]}}